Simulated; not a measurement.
{"material": "P2₁2₁2 Pd₇Se₄(010) on Fddd TiSi₂(010)", "family": "joints between two conductors", "design": {"substrate": "TiSi2", "film": "Pd7Se4", "fit": 1}, "method": "One abrupt interface between two stoichiometric slabs in vacuum, at 0 K, with the film strained to the substrate. Indices are on the axes of each space group's standard setting. Each crystal was relaxed beforehand in r²SCAN+rVV10 in VASP. The learned potential PET-MAD ranked its faces and endings, and with D3 chose the arrangement, and but for magnetic metals and some other magnets set the film's thinning and inner displacements and each slab's far face, which DFT holds as they are. r²SCAN+rVV10 in our DFT code (PAW, 480 eV, dipole correction) relaxed up to 6 Å on each side of the interface, and the same atoms of each slab alone, for up to three pairs of endings. The values are those of the pair with the highest work of separation less the cost of its two cuts, which is the potential's less what the bare slabs gain in DFT.", "check_against_measurements": {"summary": "The works were compared with published values for 30 pairs. The 6 pairs of solid elements, whose values rest on estimated surface energies, were 0.27 J/m² off (root mean square), but the 24 of a metal on a carbide, nitride or boride, mostly measured as liquid drops and then raised by 28% (the median by which the solid metals' calculated surface energies exceed their liquids' measured surface tensions), were 1.3 J/m² too high on average, and their differences hardly beat predicting none (1.15 against 1.26 J/m²). The work functions of 41 faces, nearly all of elements, were 0.31 eV off, and 0.11 eV too low on average. Works between other compounds, and the distance, are unchecked. About a fifth of the library was added after this comparison: most of its magnets, ordered alloys and semimetals, every crystal of over 24 atoms, and those with Pr, Nd or a noble gas.", "properties": {"work of separation": {"bar": "missed, with an error in a change of 1.18 J/m², against a bar of 0.45 and 1.44 for predicting no change", "least_change_taken_as_resolved": "1.45 J/m²"}, "contact potential": {"bar": "missed, with an error in a change of 0.41 eV, against a bar of 0.30 and 0.82 for predicting no change", "least_change_taken_as_resolved": "0.45 eV"}}}, "warnings": ["Nothing tests how far the two crystals would react in time, or whether this interface could be grown. Other faces, endings or oxygen contents can give very different values."], "caution": "Some of these results are doubtful; see the notes after them.", "substrate": {"formula": "TiSi2", "space_group": "Fddd", "lattice_lengths_A": [4.777, 8.226, 8.508], "face": "(010)", "cells_in_the_ending": 1, "outer_planes_before_relaxing": "Si, Ti at 0.7 Å, Si at 1.4 Å, Si at 2.1 Å", "on_the_relaxed_bare_face": "each element's outermost atom lies at a depth of 0.0 Å for Si and 0.6 Å for Ti", "bare_work_function_eV": 4.36}, "film": {"formula": "Pd7Se4", "space_group": "P2_12_12", "lattice_lengths_A": [6.988, 10.298, 5.315], "face": "(010)", "cells_in_the_ending": 1, "outer_planes_before_relaxing": "Pd, Pd at 0.5 Å, PdSe₂ at 1.4 Å, Pd at 2.2 Å", "on_the_relaxed_bare_face": "each element's outermost atom lies at a depth of 0.0 Å for Se and 0.0 Å for Pd", "note": "The lattice lengths are the unstrained crystal's, and the bare levels the strained film's.", "bare_work_function_eV": 5.08}, "fit": "4 cells of Pd₇Se₄(010) on 7 of TiSi₂(010), with [101] along [001], in 142.3 Å² and 258 atoms; the film is strained by −0.9% and −3.4% in the plane and +3.4% along its normal", "values": {"work_of_separation_J_per_m2": 2.79, "shortest_distance_across_A": 2.26, "contact_potential_eV": 0.72}, "standard_errors": {}, "definitions": {"work_of_separation_J_per_m2": "The energy to part the interface into two relaxed slabs, with the film still strained.", "shortest_distance_across_A": "The shortest distance between an atom of the substrate and one of the film.", "contact_potential_eV": "The film's work function less the substrate's, on the bare faces that join."}, "search": ["the learned potential PET-MAD, with D3's dispersion, relaxed 32 placings of 2 pairs of endings, and has a work of separation of 3.09 J/m² for this one", "TiSi₂ ends, before relaxing and in one cell of its face, in Si, Ti at 0.7 Å, Si at 1.4 Å, Si at 2.1 Å", "Pd₇Se₄ ends, before relaxing and in one cell of its face, in Pd, Pd at 0.5 Å, PdSe₂ at 1.4 Å, Pd at 2.2 Å", "Pd₇Se₄ is chiral, and the search may have laid it in either hand"], "other_endings": ["in the same DFT with Pd₇Se₄ ending in PdSe, PdSe at 0.6 Å, Pd at 1.5 Å, Pd at 2.0 Å, which ranks 0.66 J/m² behind: contact potential +0.89 eV and work of separation 2.22 J/m², with a bare work function of 5.25 eV for Pd₇Se₄ and Pd–Si nearest across (its joined cell's furthest atom, of Se, moved 1.23 Å; less sure, for a rearranged joined cell)"], "bonding": "shortest distance across 2.26 Å (Pd–Si, the film's atom first); contacts within 1.17 times their covalent radii and 0.7 Å of both atoms' shortest: Pd–Si 21.1 per nm² at 2.26–2.70 Å, Se–Si 0.7 per nm² at 2.48 Å, Se–Ti 3.5 per nm² at 2.62–2.73 Å, Pd–Ti 14.1 per nm² at 2.66–3.08 Å", "structure": {"cell_A": [[0.0, 8.508, 0.0], [-16.72, 4.254, 0.0], [0.0, 0.0, 40.32]], "symbols": "Si Ti Si Si Ti Si Si Ti Si Si Ti Si Si Ti Si Si Ti Si Si Ti Si Si Ti Si Si Ti Si Si Ti Si Si Ti Si Si Ti Si Si Ti Si Si Ti Si Si Ti Si Si Ti Si Si Ti Si Si Ti Si Si Ti Si Si Ti Si Si Ti Si Si Ti Si Si Ti Si Si Ti Si Si Ti Si Si Ti Si Si Ti Si Si Ti Si Si Ti Si Si Ti Si Si Ti Si Si Ti Si Si Ti Si Si Ti Si Si Ti Si Si Ti Si Si Ti Si Si Ti Si Si Ti Si Si Ti Si Si Ti Si Si Ti Si Se Pd Pd Se Pd Pd Pd Se Se Pd Pd Se Pd Pd Se Pd Pd Pd Se Se Pd Pd Se Pd Pd Se Pd Pd Pd Se Se Pd Pd Se Pd Pd Se Pd Pd Pd Se Se Pd Pd Se Pd Pd Se Pd Pd Pd Se Se Pd Pd Se Pd Pd Se Pd Pd Pd Se Se Pd Pd Se Pd Pd Se Pd Pd Pd Se Se Pd Pd Se Pd Pd Se Pd Pd Pd Se Se Pd Pd Se Pd Pd Se Pd Pd Pd Se Se Pd Pd Se Pd Pd Se Pd Pd Pd Se Se Pd Pd Se Pd Pd Se Pd Pd Pd Se Se Pd Pd Se Pd Pd Se Pd Pd Pd Se Se Pd Pd", "substrate_atoms": 126, "positions_from_the_learned_potential_A": [[-10.76, 10.62, 6.6], [-14.33, 8.51, 7.13], [-13.14, 10.64, 7.87], [-11.94, 8.51, 8.28], [-10.75, 10.64, 9.2], [-14.33, 8.51, 9.89], [-13.14, 10.63, 10.44], [-11.94, 8.51, 11.18], [-10.75, 10.64, 11.9], [-14.33, 8.51, 12.52], [-13.14, 10.63, 13.23], [-11.94, 8.51, 13.99], [-10.77, 10.64, 14.48], [-14.33, 8.49, 15.26], [-8.34, 2.18, 15.98], [-12.01, 8.49, 16.66], [-10.66, 10.68, 17.16], [-14.39, 8.45, 17.86], [-8.37, 6.37, 6.6], [-11.94, 4.25, 7.13], [-10.75, 6.38, 7.87], [-9.55, 4.25, 8.28], [-8.36, 6.38, 9.2], [-11.94, 4.26, 9.89], [-10.75, 6.38, 10.44], [-9.55, 4.26, 11.18], [-8.36, 6.38, 11.9], [-11.94, 4.25, 12.52], [-10.75, 6.39, 13.25], [-9.55, 4.26, 13.91], [-8.37, 6.4, 14.52], [-11.94, 4.24, 15.34], [-5.99, 6.37, 15.95], [-9.55, 4.37, 16.47], [-8.34, 6.42, 17.32], [-12.09, 3.99, 18.07], [-5.98, 2.12, 6.6], [-9.55, 8.51, 7.13], [-8.36, 2.13, 7.87], [-7.16, 8.51, 8.28], [-5.97, 2.13, 9.2], [-9.56, 8.51, 9.89], [-8.36, 10.63, 10.44], [-7.17, 8.51, 11.18], [-5.97, 2.13, 11.9], [-9.55, 8.51, 12.52], [-8.36, 2.14, 13.23], [-7.16, 8.51, 13.91], [-5.97, 2.14, 14.51], [-9.57, 8.54, 15.3], [-3.6, 2.15, 15.92], [-7.29, 8.59, 16.37], [-5.91, 2.11, 17.28], [-9.77, 8.43, 17.91], [-3.59, 6.37, 6.6], [-7.16, 4.25, 7.13], [-5.97, 6.38, 7.87], [-4.78, 4.25, 8.28], [-3.59, 6.38, 9.2], [-7.17, 4.26, 9.89], [-5.98, 6.38, 10.44], [-4.78, 4.26, 11.18], [-3.58, 6.38, 11.9], [-7.17, 4.25, 12.52], [-5.97, 6.39, 13.23], [-4.77, 4.26, 13.92], [-3.57, 6.38, 14.55], [-7.15, 4.28, 15.27], [-1.17, 6.33, 16.11], [-4.75, 4.24, 16.4], [-3.64, 6.41, 17.35], [-8.06, 2.96, 18.27], [-1.2, 2.12, 6.6], [-4.77, 8.51, 7.13], [-3.58, 2.13, 7.87], [-2.39, 8.51, 8.28], [-1.2, 2.13, 9.2], [-4.78, 8.51, 9.89], [-3.59, 2.13, 10.44], [-2.39, 8.51, 11.18], [-1.19, 2.13, 11.9], [-4.78, 8.51, 12.52], [-3.59, 2.13, 13.21], [-2.4, 8.51, 13.83], [-1.22, 2.12, 14.51], [-4.8, 8.5, 15.28], [-15.56, 6.42, 15.93], [-2.38, 8.42, 16.19], [-1.22, 2.11, 17.25], [-5.87, 7.76, 17.95], [-15.54, 10.62, 6.6], [-2.38, 4.25, 7.13], [-1.19, 6.38, 7.87], [-16.72, 8.51, 8.28], [-15.53, 10.64, 9.2], [-2.39, 4.26, 9.89], [-1.2, 6.38, 10.44], [-16.72, 8.51, 11.18], [-15.53, 10.64, 11.9], [-2.39, 4.25, 12.52], [-1.19, 6.38, 13.26], [-0.0, 4.25, 13.93], [-15.52, 10.61, 14.56], [-2.39, 4.25, 15.29], [-13.13, 10.57, 16.16], [-16.71, 8.5, 16.48], [-15.53, 10.63, 17.43], [-2.32, 4.31, 17.93], [-13.15, 6.37, 6.6], [-16.72, 12.76, 7.13], [-15.53, 6.38, 7.87], [-14.33, 4.25, 8.28], [-13.14, 6.38, 9.2], [-0.0, 0.0, 9.89], [-15.53, 6.38, 10.44], [-14.33, 4.26, 11.18], [-13.14, 6.38, 11.9], [0.0, 8.51, 12.52], [-15.53, 6.37, 13.24], [-14.34, 4.24, 13.91], [-13.13, 6.36, 14.51], [-0.0, 8.48, 15.3], [-10.77, 6.41, 16.04], [-14.28, 4.12, 16.36], [-13.15, 6.25, 17.28], [-15.75, 5.12, 17.95], [-5.97, 4.92, 33.72], [-5.79, 7.32, 33.36], [-3.72, 4.59, 32.93], [-5.49, 9.7, 33.1], [-3.37, 7.25, 32.12], [-7.75, 6.72, 31.59], [-2.02, 5.21, 30.7], [-4.07, 3.65, 30.67], [-5.41, 6.9, 30.82], [-6.11, 4.8, 29.82], [-4.61, 8.61, 29.34], [-2.75, 6.16, 28.4], [-7.19, 9.05, 28.34], [-5.09, 6.39, 27.78], [-7.51, 6.72, 27.76], [-5.33, 3.78, 26.82], [-5.29, 9.6, 26.32], [-6.8, 5.81, 25.4], [-4.76, 7.36, 25.39], [-3.38, 4.14, 25.46], [-2.7, 6.25, 24.52], [-8.42, 7.7, 24.05], [-6.19, 4.84, 22.94], [-5.81, 7.25, 23.08], [-3.85, 4.73, 22.31], [-5.23, 9.54, 22.46], [-3.43, 7.49, 21.54], [-7.66, 5.51, 20.8], [-2.05, 5.85, 19.73], [-4.19, 2.89, 19.04], [-4.49, 6.12, 19.84], [-6.34, 4.95, 18.12], [-3.69, 9.17, 17.94], [-1.79, 8.11, 33.72], [-1.61, 2.0, 33.36], [-16.26, 12.03, 32.93], [-1.31, 4.39, 33.1], [-15.91, 6.19, 32.12], [-3.57, 1.4, 31.59], [-14.56, 4.15, 30.7], [-16.61, 11.09, 30.67], [-1.23, 1.59, 30.82], [-1.93, 7.99, 29.82], [-0.43, 3.29, 29.34], [-15.29, 5.1, 28.4], [-3.01, 3.74, 28.34], [-0.91, 1.07, 27.78], [-3.33, 1.4, 27.76], [-1.15, 6.97, 26.82], [-1.11, 4.28, 26.32], [-2.62, 9.0, 25.4], [-0.58, 2.04, 25.39], [-15.92, 11.59, 25.46], [-15.24, 5.19, 24.52], [-4.19, 2.5, 24.0], [-1.71, 8.05, 23.1], [-1.63, 2.0, 23.13], [-16.05, 12.03, 22.38], [-1.45, 4.34, 22.48], [-16.17, 6.13, 21.53], [-3.28, 1.77, 21.04], [-14.2, 3.93, 19.25], [-16.37, 10.94, 19.9], [-1.17, 1.62, 19.81], [-1.04, 7.97, 18.12], [-0.08, 4.03, 18.88], [-14.33, 7.05, 33.72], [-14.15, 9.45, 33.36], [-12.08, 6.72, 32.93], [-13.85, 11.83, 33.1], [-11.73, 9.38, 32.12], [-16.11, 8.85, 31.59], [-10.38, 7.34, 30.7], [-12.43, 5.78, 30.67], [-13.77, 9.03, 30.82], [-14.47, 6.93, 29.82], [-12.97, 10.74, 29.34], [-11.11, 8.29, 28.4], [-15.55, 11.18, 28.34], [-13.45, 8.51, 27.78], [-15.87, 8.85, 27.76], [-13.69, 5.91, 26.82], [-13.65, 11.73, 26.32], [-15.16, 7.93, 25.4], [-13.12, 9.48, 25.39], [-11.74, 6.27, 25.46], [-11.06, 8.38, 24.52], [-0.04, 5.6, 24.03], [-14.51, 6.98, 23.09], [-13.93, 9.45, 23.06], [-12.16, 6.79, 22.46], [-13.6, 11.77, 22.3], [-11.55, 9.32, 21.45], [-16.05, 8.91, 21.37], [-9.74, 7.22, 19.89], [-11.91, 5.99, 19.58], [-13.72, 8.76, 20.55], [-14.67, 6.69, 19.43], [-12.79, 10.14, 18.73], [-10.15, 10.24, 33.72], [-9.97, 4.13, 33.36], [-7.9, 9.91, 32.93], [-9.67, 6.51, 33.1], [-7.55, 4.06, 32.12], [-11.93, 3.53, 31.59], [-6.2, 2.02, 30.7], [-8.25, 8.97, 30.67], [-9.59, 3.71, 30.82], [-10.29, 10.12, 29.82], [-8.79, 5.42, 29.34], [-6.93, 2.97, 28.4], [-11.37, 5.86, 28.34], [-9.27, 3.19, 27.78], [-11.69, 3.53, 27.76], [-9.51, 9.1, 26.82], [-9.47, 6.41, 26.32], [-10.98, 11.12, 25.4], [-8.94, 4.17, 25.39], [-7.56, 9.46, 25.46], [-6.88, 3.06, 24.52], [-12.6, 4.57, 24.02], [-10.1, 10.11, 23.17], [-10.13, 4.08, 23.03], [-7.69, 9.9, 22.56], [-9.78, 6.42, 22.45], [-6.46, 2.94, 20.09], [-11.73, 3.53, 20.64], [-5.49, 8.86, 19.93], [-7.57, 7.98, 20.8], [-8.7, 3.34, 21.12], [-9.72, 10.14, 19.54], [-9.69, 4.49, 18.9]], "relaxed_positions_A": [[-10.76, 10.62, 6.6], [-14.33, 8.51, 7.13], [-13.14, 10.64, 7.87], [-11.94, 8.51, 8.28], [-10.75, 10.64, 9.2], [-14.33, 8.51, 9.89], [-13.14, 10.63, 10.44], [-11.94, 8.51, 11.18], [-10.75, 10.64, 11.9], [-14.33, 8.51, 12.52], [-13.14, 10.62, 13.29], [-11.94, 8.5, 13.99], [-10.76, 10.62, 14.57], [-14.32, 8.49, 15.29], [-8.33, 2.14, 16.0], [-11.96, 8.46, 16.84], [-10.63, 10.68, 17.33], [-14.37, 8.41, 17.94], [-8.37, 6.37, 6.6], [-11.94, 4.25, 7.13], [-10.75, 6.38, 7.87], [-9.55, 4.25, 8.28], [-8.36, 6.38, 9.2], [-11.94, 4.26, 9.89], [-10.75, 6.38, 10.44], [-9.55, 4.26, 11.18], [-8.36, 6.38, 11.9], [-11.94, 4.25, 12.52], [-10.75, 6.38, 13.28], [-9.54, 4.25, 13.93], [-8.37, 6.38, 14.58], [-11.92, 4.23, 15.4], [-5.97, 6.36, 16.03], [-9.57, 4.36, 16.53], [-8.33, 6.39, 17.4], [-12.09, 3.99, 18.22], [-5.98, 2.12, 6.6], [-9.55, 8.51, 7.13], [-8.36, 2.13, 7.87], [-7.16, 8.51, 8.28], [-5.97, 2.13, 9.2], [-9.56, 8.51, 9.89], [-8.36, 10.63, 10.44], [-7.17, 8.51, 11.18], [-5.97, 2.13, 11.9], [-9.55, 8.51, 12.52], [-8.36, 2.13, 13.26], [-7.16, 8.5, 13.91], [-5.97, 2.12, 14.57], [-9.56, 8.52, 15.36], [-3.57, 2.12, 15.95], [-7.28, 8.54, 16.42], [-5.89, 2.04, 17.32], [-9.58, 8.5, 18.05], [-3.59, 6.37, 6.6], [-7.16, 4.25, 7.13], [-5.97, 6.38, 7.87], [-4.78, 4.25, 8.28], [-3.59, 6.38, 9.2], [-7.17, 4.26, 9.89], [-5.98, 6.38, 10.44], [-4.78, 4.26, 11.18], [-3.58, 6.38, 11.9], [-7.17, 4.25, 12.52], [-5.97, 6.38, 13.26], [-4.78, 4.26, 13.94], [-3.58, 6.37, 14.6], [-7.16, 4.26, 15.32], [-1.16, 6.3, 16.19], [-4.72, 4.2, 16.41], [-3.66, 6.39, 17.44], [-8.04, 3.04, 18.19], [-1.2, 2.12, 6.6], [-4.77, 8.51, 7.13], [-3.58, 2.13, 7.87], [-2.39, 8.51, 8.28], [-1.2, 2.13, 9.2], [-4.78, 8.51, 9.89], [-3.59, 2.13, 10.44], [-2.39, 8.51, 11.18], [-1.19, 2.13, 11.9], [-4.78, 8.51, 12.52], [-3.58, 2.12, 13.24], [-2.4, 8.5, 13.89], [-1.21, 2.1, 14.55], [-4.79, 8.5, 15.33], [-15.55, 6.42, 15.97], [-2.4, 8.39, 16.31], [-1.22, 2.08, 17.29], [-5.81, 7.81, 17.99], [-15.54, 10.62, 6.6], [-2.38, 4.25, 7.13], [-1.19, 6.38, 7.87], [-16.72, 8.51, 8.28], [-15.53, 10.64, 9.2], [-2.39, 4.26, 9.89], [-1.2, 6.38, 10.44], [-16.72, 8.51, 11.18], [-15.53, 10.64, 11.9], [-2.39, 4.25, 12.52], [-1.19, 6.37, 13.31], [0.0, 4.24, 13.96], [-15.52, 10.61, 14.62], [-2.38, 4.24, 15.32], [-13.08, 10.53, 16.22], [-16.69, 8.48, 16.59], [-15.5, 10.62, 17.5], [-2.27, 4.31, 17.99], [-13.15, 6.37, 6.6], [-16.72, 12.76, 7.13], [-15.53, 6.38, 7.87], [-14.33, 4.25, 8.28], [-13.14, 6.38, 9.2], [-0.0, 0.0, 9.89], [-15.53, 6.38, 10.44], [-14.33, 4.26, 11.18], [-13.14, 6.38, 11.9], [0.0, 8.51, 12.52], [-15.52, 6.37, 13.28], [-14.33, 4.24, 13.93], [-13.12, 6.36, 14.57], [0.0, 8.48, 15.39], [-10.78, 6.42, 16.03], [-14.26, 4.08, 16.41], [-13.15, 6.24, 17.31], [-15.69, 5.12, 18.01], [-6.01, 5.06, 33.82], [-5.82, 7.47, 33.46], [-3.75, 4.74, 33.04], [-5.53, 9.85, 33.2], [-3.4, 7.4, 32.22], [-7.79, 6.87, 31.7], [-2.05, 5.36, 30.8], [-4.11, 3.8, 30.78], [-5.45, 7.05, 30.92], [-6.14, 4.95, 29.92], [-4.64, 8.76, 29.44], [-2.78, 6.31, 28.51], [-7.22, 9.2, 28.44], [-5.12, 6.53, 27.88], [-7.55, 6.87, 27.86], [-5.36, 3.93, 26.92], [-5.32, 9.75, 26.42], [-6.83, 5.95, 25.51], [-4.79, 7.5, 25.5], [-3.41, 4.29, 25.57], [-2.74, 6.4, 24.62], [-8.45, 7.87, 24.11], [-6.21, 5.05, 23.11], [-5.87, 7.49, 23.15], [-3.84, 4.85, 22.55], [-5.34, 9.81, 22.53], [-3.44, 7.45, 21.67], [-7.21, 5.44, 20.58], [-2.11, 5.85, 19.81], [-4.27, 2.91, 19.18], [-4.57, 6.1, 19.99], [-6.27, 4.84, 18.08], [-3.66, 9.24, 18.07], [-1.83, 8.26, 33.82], [-1.64, 2.15, 33.46], [-16.29, 12.18, 33.04], [-1.35, 4.53, 33.2], [-15.94, 6.33, 32.22], [-3.61, 1.55, 31.7], [-14.59, 4.29, 30.8], [-16.65, 11.24, 30.78], [-1.27, 1.73, 30.92], [-1.96, 8.14, 29.92], [-0.46, 3.44, 29.44], [-15.32, 5.25, 28.51], [-3.04, 3.88, 28.44], [-0.94, 1.21, 27.88], [-3.37, 1.55, 27.86], [-1.18, 7.12, 26.92], [-1.14, 4.43, 26.42], [-2.65, 9.14, 25.51], [-0.61, 2.19, 25.5], [-15.95, 11.73, 25.57], [-15.28, 5.33, 24.62], [-4.22, 2.63, 24.12], [-1.74, 8.16, 23.2], [-1.7, 2.09, 23.19], [-16.03, 12.14, 22.52], [-1.47, 4.43, 22.58], [-16.24, 6.18, 21.61], [-3.29, 1.64, 21.1], [-14.23, 3.91, 19.39], [-16.39, 10.95, 20.0], [-1.19, 1.56, 19.86], [-1.0, 7.94, 18.19], [-0.09, 4.0, 18.98], [-14.37, 7.19, 33.82], [-14.18, 9.59, 33.46], [-12.11, 6.86, 33.04], [-13.89, 11.98, 33.2], [-11.76, 9.52, 32.22], [-16.15, 8.99, 31.7], [-10.41, 7.48, 30.8], [-12.47, 5.92, 30.78], [-13.81, 9.18, 30.92], [-14.5, 7.07, 29.92], [-13.0, 10.88, 29.44], [-11.14, 8.44, 28.51], [-15.58, 11.33, 28.44], [-13.48, 8.66, 27.88], [-15.91, 8.99, 27.86], [-13.73, 6.05, 26.92], [-13.68, 11.87, 26.42], [-15.19, 8.08, 25.51], [-13.15, 9.63, 25.5], [-11.77, 6.41, 25.57], [-11.1, 8.52, 24.62], [-0.07, 5.73, 24.13], [-14.68, 7.16, 23.2], [-13.93, 9.58, 23.11], [-12.33, 6.98, 22.67], [-13.59, 11.91, 22.33], [-11.46, 9.31, 21.39], [-16.06, 8.95, 21.46], [-9.62, 7.2, 19.99], [-11.82, 6.05, 19.58], [-13.71, 8.76, 20.66], [-14.63, 6.67, 19.54], [-12.82, 10.11, 18.8], [-10.19, 10.38, 33.82], [-10.0, 4.27, 33.46], [-7.93, 10.05, 33.04], [-9.71, 6.66, 33.2], [-7.58, 4.21, 32.22], [-11.97, 3.68, 31.7], [-6.23, 2.17, 30.8], [-8.29, 9.11, 30.78], [-9.63, 3.86, 30.92], [-10.32, 10.26, 29.92], [-8.82, 5.56, 29.44], [-6.96, 3.12, 28.51], [-11.4, 6.01, 28.44], [-9.3, 3.34, 27.88], [-11.73, 3.67, 27.86], [-9.55, 9.24, 26.92], [-9.5, 6.55, 26.42], [-11.01, 11.27, 25.51], [-8.97, 4.31, 25.5], [-7.59, 9.61, 25.57], [-6.92, 3.21, 24.62], [-12.66, 4.71, 24.12], [-10.24, 10.28, 23.22], [-10.26, 4.26, 23.08], [-7.86, 10.12, 22.59], [-9.96, 6.64, 22.56], [-6.64, 2.7, 20.07], [-11.66, 3.46, 20.6], [-5.45, 8.75, 20.02], [-7.48, 7.89, 21.06], [-8.72, 3.63, 21.27], [-9.38, 10.19, 19.7], [-9.6, 4.55, 18.99]], "largest_force_eV_per_A": 0.032}, "notes_on_the_results": {"warnings": ["The joined cell has rearranged, moving an atom of Si in TiSi₂ by 1.5 Å and an atom of Pd in Pd₇Se₄ by 2.4 Å, and another search could end elsewhere.", "The crystals have begun to react or mix, and the values include that. These atoms have lost at least half of their shortest bonds to their own crystal, and are bonded to the other: 1 Pd of Pd₇Se₄ (from Se to Si).", "Alone, the slab of Pd₇Se₄ has rearranged, moving an atom of Pd by 3.1 Å. Its bare levels are that slab's, and the work is measured against it."]}, "run_times": ["structure search with the learned potential PET-MAD and D3 (258 atoms): 657 s on 16 vCPUs (AMD EPYC).", "r²SCAN+rVV10 relaxation of a slab in our DFT code, 5 runs (126 to 258 atoms): 169 to 2,097 s each on 16 vCPUs (AMD EPYC).", "r²SCAN+rVV10 single point of a slab in our DFT code, 2 runs (258 atoms): 336 to 428 s each on 60 vCPUs (AMD EPYC, Intel Xeon).", "r²SCAN+rVV10 single point of a slab in our DFT code, 3 runs (126 to 132 atoms): 145 to 321 s each on 16 vCPUs (AMD EPYC, Intel Xeon)."]}